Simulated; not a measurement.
{"formula": "TiSn7O16", "space_group": "Immm", "property": "point defect", "of": {"defect": "interstitial O"}, "method": {"name": "HSE06 supercell at one k-point, with the atoms held where r²SCAN left them after a search in PBEsol, and corrected for its size", "program": "VASP 6.6.1, with our DFT code for the band gap and the permittivities, and pydefect 0.10.1 for the correction", "known_error": "This sort of defect wasn't checked systematically, but donors' levels deeper than 0.1 eV were 0.3 eV from measured ones on average, and anion vacancies' 0.5 eV."}, "notes": ["Charges from 0 to −2 were calculated, in a supercell of 96 atoms whose images lie 9.5 Å apart. There, at one mean-value k-point, away from Γ, VASP relaxed nine defect structures with PBEsol, and then, with r²SCAN, the best at each charge that the defect held. A relaxation stops, often at its first step in the second functional, once it is predicted to gain under 4 meV more in the first or 8 meV in the second, and that gain is counted. One that runs out of steps may have up to 50 meV left. The size correction (after Kumagai and Oba) uses a static permittivity of 13.3 to 18.1 by axis.", "VASP then ran HSE06 on four of the defect's structures and on the perfect cell, with the atoms held. Those are the states that were stable in r²SCAN or might become so, and the hybrid hasn't tested any other charge. The valence-band top is the perfect cell's highest level, moved by r²SCAN's step from its k-point to the true top, and the gap of 3.4 eV is HSE06's by our DFT code. These values leave out spin–orbit coupling, which hardly changes the ground state's gap.", "Only its likeliest places were calculated, so a lower one may have been missed. Only the nearest neighbours are listed, so longer bonds may be left out.", "The remaining notes are on the crystal's structure and ground state.", "The gap in r²SCAN is typically 20 to 30% too narrow, by our tests."], "caution": "Some of these results are doubtful; see the notes after them.", "values": {"host_band_gap_eV": 3.39, "stable_charges": [0, -2], "further_charges_may_be_stable": true, "transition_levels": [{"charges": "0/-2", "above_valence_band_eV": 3.23, "below_conduction_band_eV": 0.16}]}, "structure": {"cell": {"a": 6.7, "b": 6.708, "c": 12.692}, "sites": [["Ti", "2a", 0, 0, 0], ["Sn", "2c", 0.5, 0.5, 0], ["Sn", "4i", 0, 0, 0.2474], ["Sn", "4j", 0.5, 0, 0.1236], ["Sn", "4j", 0.5, 0, 0.3757], ["O", "4e", 0.2988, 0, 0], ["O", "4f", 0.1955, 0.5, 0], ["O", "8l", 0, 0.1904, 0.1189], ["O", "8l", 0, 0.1944, 0.374], ["O", "8m", 0.3058, 0, 0.2499]], "relaxed_in": "r²SCAN", "starting_structure": "an ordered model of a disordered alloy, made by putting other elements into a structure from the Materials Project or the Crystallography Open Database and relaxing it with the learned potential PET-OMat"}, "ground_state": {"method": "r²SCAN", "program": "our DFT code", "energy_above_hull_meV_per_atom": 15, "magnetic_order": "none"}, "notes_on_the_results": {"notes": ["As the Fermi level rises through the gap, the defect's charge goes from 0 to −2. (0/−2) lies 3.23 eV above the valence-band top and 0.16 eV below the conduction-band bottom. It takes more than one electron at once (negative U), and there the charge −1 lies 0.41 eV higher. No positive state was found to be stable in the gap.", "Counting from the valence-band top, the study from r²SCAN's energies, in the same gap, has (0/−2) at 3.06 eV.", "At a charge of −2, it has 4 Sn at 2.12 to 2.58 Å and 4 O at 2.36 to 2.49 Å. At a charge of 0, it has 1 O at 1.50 Å.", "At a charge of 0, HSE06 leaves a force of 1.3 eV/Å, net of any in the perfect cell, on an atom, so that state might gain up to some tenths of an eV by relaxing.", "No run was made at a positive charge, since the search stops where PBEsol shows no level of the defect's own for more holes, so such a state isn't ruled out. That near the conduction-band bottom, and at so high a charge, (0/−2) may not lie in the gap at all, given the error of the correction for the cell's size.", "In the study in r²SCAN, the last electron at a charge of −2 is bound hardly more deeply, if at all, than one that traps itself in the perfect crystal, which gains 0.21 eV with its self-interaction avoided. So it may belong or pass to the host, and that charge may not be stable. In such a compound of Ti, HSE06's gap may be too wide as well as too narrow, and the levels' depths err with it."]}, "run_times": {"this_property": ["Our DFT code, r²SCAN single point (24 atoms, 32 k-points): 19 s on 4 vCPUs (Intel Xeon).", "Our DFT code, HSE06 single point (24 atoms, 32 k-points): 62 s on 16 vCPUs (AMD EPYC).", "Our DFT code, r²SCAN single point with band energies (24 atoms, 75 k-points, bands at 4 k-points): 23 s on 4 vCPUs (Intel Xeon).", "Our DFT code, r²SCAN DFPT Γ-point phonons, permittivity and Born charges with their ground state (24 atoms, 72 k-points, further k-points of its own for the field's response): 95 s on 16 vCPUs (AMD EPYC).", "pydefect, finite-size charge corrections, 16 runs: 2 to 13 s each on 4 vCPUs, summing to 69 s.", "Its runs, timed or not, include those on the perfect crystal, and the semilocal search for the defect's structures."]}}